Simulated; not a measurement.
{"material": "amorphous SiO₂/largely crystalline HfO₂ with an oxide layer of 50% Dy and 50% Nb", "family": "dipole layers between amorphous silica and largely crystalline hafnia", "design": {"dopant": "Dy", "codopant": "Nb", "share": 50}, "added_cations_1e14_per_cm2": {"Dy": 3.63, "Nb": 3.63}, "method": "Learned potentials made this structure. NEP89 quenched the two films, and PET-MAD relaxed them, and then, with every mass set to 25 u, melted the middle of the stack at 5000 K, held it at 3200 K for 4.5 ps, cooled it to 1400 K in 9 ps and then to 100 K, and relaxed it. r²SCAN in our DFT code at 500 eV (PAW, Γ point, dipole correction) then relaxed it for up to 12 steps, towards 0.12 eV/Å. Atoms tagged 0 stayed where the potentials put them, and those tagged 2 moved as one body. The undoped stacks' and crystalline oxides' values were calculated beforehand in our DFT code, with the same PAW files. A threshold shift is the vacuum step of a blank, which is the same stack with a layer of HfO₂, less this stack's. The learned potential is poor for open 4f shells, so it melted Y in place of Dy, and only the DFT relaxation tells the two apart. There Dy is trivalent, with its 4f electrons held in the core, so their levels are left out of the gap.", "check_against_measurements": "This method missed its check: for six elements, differences between mean shifts were 0.32 V off, where 0.25 was allowed and predicting no change gives 0.44. That supports a large change's direction, and not its size. The other quantities are unchecked. Measured with Dy alone, in other stacks: about −0.25 V from a 1 nm cap, of which an unknown share reached the interface (Van Elshocht et al., Journal of Vacuum Science and Technology B 27, 209, 2009). No measured shift was compared for Nb.", "limits": "There is no silicon channel, gate metal or fixed charge, and the layer was put at the interface by hand. The potentials have no explicit long-range electrostatics. PET-MAD's energies favour large dipoles more than r²SCAN's do, so it probably exaggerates differences between layers. The slab's free faces can set its gap. The melt's height is fixed by an assumed volume for each oxide, which the added thickness mostly repeats.", "note": "This is one small glass. Its step scatters from glass to glass by 0.6 to 1.2 V, depending on the layer, so only the mean of many is a prediction. A state's shares are as our DFT code divides it among the atoms, and another division would give other shares.", "caution": "Some of these results are doubtful; see the notes after them.", "zero_of_the_shifts": "The blank only adds HfO₂ to HfO₂, which should shift nothing, yet its vacuum step lies 0.26 ± 0.05 V from that of the stack with no layer, for an unknown cause. So the zero of these shifts is unsure by about that much, and those from the blank were mostly more negative than the measured ones.", "threshold_shift_of_all_cells_V": {"mean": -0.308, "standard_error": 0.074, "cells": 126, "mean_from_the_stack_with_no_layer": -0.041}, "r2SCAN": {"vacuum_step_hafnia_less_silica_eV": -1.763, "slab_gap_eV": 4.059, "highest_filled_state_shares": {"O": 0.95, "Si": 0.0, "Hf": 0.05, "Nb": 0.0, "Dy": 0.0}, "lowest_empty_state_shares": {"O": 0.32, "Si": 0.02, "Hf": 0.0, "Nb": 0.64, "Dy": 0.01}, "threshold_shift_V": 0.086, "largest_force_left_eV_per_angstrom": 0.547, "dopants": {"Dy": {"effective_coordination_number": 6.0, "oxygen_bond_angstrom": 2.273, "share_of_its_oxygens_on_Si": 0.25, "share_of_its_oxygens_on_Hf": 0.6}, "Nb": {"effective_coordination_number": 4.39, "oxygen_bond_angstrom": 1.896, "share_of_its_oxygens_on_Si": 0.47, "share_of_its_oxygens_on_Hf": 0.18}}, "Si_O_Si_bridges": 39, "oxygens_on_one_Si": 18, "O_O_bonds": 0}, "structure_from_the_learned_potentials": {"cell_angstrom": [10.5, 10.5, 30.0], "elements": "O O O O Si O O Si Si Si O O Si O O O O Si Si O O O O O Si Si O Si O O O O O Si Si Si O Si Si Si Si O O O O O O Si O O O O O O O O O O Si Si Si O O Si O O Si O O O Si O O O Hf O O Hf O O O Hf O O Hf O Hf Hf O O O O Hf Hf Hf O O O Hf Hf O O O O O O O Hf Hf Hf Hf O O Hf Hf O O O O Hf O O Hf Hf O Hf O Hf O O O Hf O O O O O O Hf O O O O O O Nb Dy O O O O O Nb O O Dy Dy O O O O Nb O O O O Dy Nb", "tags": "010010111110011101101110100110101000000001110010011010100001000001101110212112121222212221121112211222222211111112221111121121121212121222221211111111111111111111111111", "positions_angstrom": [[6.782, 2.084, 7.689], [6.108, 1.608, 17.388], [2.41, 1.189, 8.487], [6.141, 0.869, 5.45], [9.874, 4.416, 12.785], [6.708, 7.78, 6.718], [3.307, 7.248, 11.582], [10.261, 1.374, 11.727], [9.529, 6.398, 9.33], [3.573, 10.227, 16.189], [9.834, 4.879, 17.047], [4.824, 8.987, 5.571], [7.979, 6.825, 7.136], [5.514, 10.354, 12.594], [4.841, 6.227, 9.784], [0.128, 7.128, 10.307], [10.348, 5.186, 8.371], [2.305, 0.48, 9.984], [7.345, 5.514, 11.472], [9.706, 1.882, 8.092], [1.232, 1.165, 11.008], [4.082, 1.779, 18.898], [7.776, 4.629, 15.545], [5.014, 4.557, 7.887], [5.124, 10.338, 11.025], [10.426, 5.354, 6.756], [1.465, 5.712, 6.304], [9.265, 5.224, 15.557], [2.038, 9.404, 9.585], [2.702, 5.34, 8.582], [8.344, 5.706, 10.206], [10.083, 3.88, 6.2], [9.969, 2.931, 12.14], [9.359, 0.531, 8.926], [7.016, 2.098, 6.077], [4.957, 0.007, 6.178], [5.346, 5.989, 5.628], [6.513, 0.741, 8.546], [1.21, 9.049, 8.21], [5.143, 7.518, 6.238], [9.977, 2.309, 6.546], [6.27, 6.735, 11.794], [10.0, 0.527, 13.1], [10.16, 4.499, 14.389], [9.336, 6.486, 6.261], [7.905, 10.429, 8.565], [3.655, 0.473, 10.826], [2.366, 6.455, 7.455], [0.948, 1.643, 6.211], [4.271, 0.723, 15.119], [6.054, 0.821, 10.099], [7.331, 5.355, 7.325], [8.41, 5.147, 12.65], [8.602, 1.874, 5.737], [4.045, 3.698, 10.272], [1.222, 7.476, 8.0], [6.362, 3.542, 5.676], [3.753, 7.246, 7.101], [2.174, 0.802, 6.891], [4.881, 7.266, 11.018], [5.979, 4.816, 6.606], [10.334, 9.829, 8.485], [5.356, 10.391, 7.775], [4.13, 4.898, 9.203], [1.809, 9.721, 6.862], [0.553, 5.257, 12.037], [4.923, 3.747, 11.648], [3.577, 0.885, 6.07], [9.295, 0.897, 10.505], [4.16, 4.785, 12.624], [9.48, 0.618, 19.791], [8.545, 7.534, 8.456], [7.682, 5.638, 22.724], [9.447, 1.742, 20.99], [2.43, 6.757, 23.02], [4.312, 4.292, 18.296], [2.332, 6.343, 16.682], [9.432, 1.506, 23.022], [8.933, 1.726, 15.998], [7.68, 8.164, 22.532], [2.004, 6.375, 13.838], [4.18, 4.174, 24.12], [4.172, 2.917, 22.537], [5.93, 8.13, 24.483], [2.43, 1.509, 23.022], [7.332, 3.899, 18.371], [5.932, 6.756, 23.015], [4.179, 9.423, 24.118], [2.433, 5.323, 24.55], [7.461, 9.8, 15.246], [9.528, 4.047, 20.127], [0.677, 8.164, 22.534], [0.619, 7.965, 20.337], [2.479, 0.474, 19.105], [4.178, 3.14, 20.4], [5.933, 5.322, 24.544], [0.678, 2.915, 22.539], [0.437, 1.071, 19.171], [7.84, 8.006, 20.263], [5.931, 1.506, 23.02], [9.431, 2.879, 24.492], [2.428, 8.131, 24.49], [5.93, 0.07, 24.547], [2.431, 0.072, 24.548], [4.18, 0.392, 22.728], [7.68, 2.914, 22.536], [5.891, 4.217, 20.534], [7.424, 2.931, 16.515], [9.453, 5.623, 18.812], [0.852, 3.066, 20.269], [4.014, 8.12, 20.41], [6.966, 9.219, 18.929], [3.037, 3.837, 15.353], [0.68, 9.419, 24.119], [7.681, 9.419, 24.117], [9.431, 0.069, 24.549], [2.843, 8.931, 15.593], [1.959, 9.08, 19.331], [7.662, 6.079, 19.64], [7.639, 3.028, 20.276], [9.495, 6.934, 20.974], [7.681, 0.389, 22.73], [5.907, 0.424, 18.937], [5.868, 5.628, 18.915], [9.43, 8.127, 24.486], [2.402, 5.249, 18.363], [5.84, 7.247, 20.751], [7.682, 4.172, 24.117], [6.039, 1.648, 20.714], [9.43, 5.322, 24.546], [4.273, 10.006, 19.929], [0.681, 4.171, 24.123], [2.404, 1.681, 20.837], [5.929, 2.882, 24.488], [1.429, 3.513, 18.397], [0.681, 0.388, 22.729], [0.683, 5.636, 22.73], [2.429, 2.881, 24.494], [9.432, 6.755, 23.017], [4.172, 8.166, 22.534], [7.524, 1.43, 13.693], [4.18, 5.64, 22.729], [9.229, 7.69, 18.508], [2.376, 7.16, 21.01], [5.814, 2.811, 15.235], [1.358, 6.985, 11.849], [4.106, 2.542, 16.723], [0.66, 8.235, 12.895], [0.843, 6.256, 19.2], [4.753, 6.288, 15.007], [8.102, 1.199, 19.092], [2.592, 0.718, 17.057], [3.446, 5.272, 14.306], [4.032, 6.769, 18.87], [6.345, 6.822, 17.353], [0.949, 7.821, 15.175], [4.271, 7.49, 16.718], [2.547, 4.298, 20.488], [9.368, 6.857, 15.472], [6.418, 4.196, 11.251], [4.952, 2.388, 12.493], [8.974, 0.299, 14.785], [4.686, 9.656, 17.255], [9.505, 9.58, 20.313], [5.183, 8.782, 10.543], [10.032, 9.512, 15.676], [8.036, 8.221, 16.709], [5.739, 1.343, 13.836]]}, "structure_after_r2SCAN": {"cell_angstrom": [10.5, 10.5, 30.0], "elements": "O O O O Si O O Si Si Si O O Si O O O O Si Si O O O O O Si Si O Si O O O O O Si Si Si O Si Si Si Si O O O O O O Si O O O O O O O O O O Si Si Si O O Si O O Si O O O Si O O O Hf O O Hf O O O Hf O O Hf O Hf Hf O O O O Hf Hf Hf O O O Hf Hf O O O O O O O Hf Hf Hf Hf O O Hf Hf O O O O Hf O O Hf Hf O Hf O Hf O O O Hf O O O O O O Hf O O O O O O Nb Dy O O O O O Nb O O Dy Dy O O O O Nb O O O O Dy Nb", "tags": "010010111110011101101110100110101000000001110010011010100001000001101110212112121222212221121112211222222211111112221111121121121212121222221211111111111111111111111111", "positions_angstrom": [[6.782, 2.084, 7.689], [6.538, 1.519, 17.119], [2.41, 1.189, 8.487], [6.141, 0.869, 5.45], [10.021, 4.421, 12.603], [6.708, 7.78, 6.718], [3.419, 7.23, 11.523], [10.364, 1.383, 11.637], [9.539, 6.405, 9.316], [3.893, 10.207, 15.951], [10.284, 4.815, 16.782], [4.824, 8.987, 5.571], [7.979, 6.825, 7.136], [5.701, 10.272, 12.526], [4.912, 6.204, 9.75], [0.123, 7.171, 10.28], [10.348, 5.186, 8.371], [2.372, 0.451, 9.958], [7.412, 5.526, 11.465], [9.706, 1.882, 8.092], [1.315, 1.2, 10.924], [4.552, 1.658, 18.655], [8.112, 4.65, 15.389], [5.014, 4.557, 7.887], [5.197, 10.304, 10.987], [10.426, 5.354, 6.756], [1.465, 5.712, 6.304], [9.613, 5.204, 15.353], [2.064, 9.382, 9.572], [2.702, 5.34, 8.582], [8.351, 5.682, 10.159], [10.083, 3.88, 6.2], [10.035, 2.933, 11.985], [9.359, 0.531, 8.926], [7.016, 2.098, 6.077], [4.957, 0.007, 6.178], [5.346, 5.989, 5.628], [6.513, 0.741, 8.546], [1.21, 9.049, 8.21], [5.143, 7.518, 6.238], [9.977, 2.309, 6.546], [6.352, 6.766, 11.769], [10.27, 0.524, 13.016], [10.434, 4.437, 14.175], [9.336, 6.486, 6.261], [7.905, 10.429, 8.565], [3.7, 0.382, 10.842], [2.366, 6.455, 7.455], [0.948, 1.643, 6.211], [4.567, 0.741, 14.912], [6.067, 0.854, 10.088], [7.331, 5.355, 7.325], [8.556, 5.17, 12.578], [8.602, 1.874, 5.737], [4.059, 3.725, 10.301], [1.222, 7.476, 8.0], [6.362, 3.542, 5.676], [3.753, 7.246, 7.101], [2.174, 0.802, 6.891], [4.983, 7.268, 10.956], [5.979, 4.816, 6.606], [10.334, 9.829, 8.485], [5.356, 10.391, 7.775], [4.13, 4.898, 9.203], [1.809, 9.721, 6.862], [0.681, 5.245, 11.827], [4.948, 3.719, 11.671], [3.577, 0.885, 6.07], [9.33, 0.855, 10.508], [4.099, 4.525, 12.779], [9.94, 0.513, 19.518], [8.545, 7.534, 8.456], [8.157, 5.566, 22.425], [9.908, 1.658, 20.695], [2.905, 6.685, 22.722], [4.786, 4.166, 18.114], [2.721, 6.439, 16.319], [9.907, 1.434, 22.723], [9.31, 1.734, 15.824], [8.155, 8.092, 22.233], [2.096, 6.318, 13.674], [4.655, 4.102, 23.822], [4.647, 2.845, 22.239], [6.406, 8.058, 24.185], [2.905, 1.436, 22.723], [7.743, 3.797, 18.112], [6.408, 6.684, 22.717], [4.655, 9.351, 23.82], [2.908, 5.251, 24.252], [7.768, 9.769, 15.129], [9.984, 3.969, 19.856], [1.152, 8.092, 22.236], [1.097, 7.84, 19.983], [2.96, 0.359, 18.874], [4.654, 3.083, 20.108], [6.409, 5.25, 24.245], [1.154, 2.842, 22.241], [0.91, 0.926, 18.924], [8.33, 7.932, 19.982], [6.407, 1.434, 22.722], [9.906, 2.807, 24.193], [2.903, 8.058, 24.191], [6.406, -0.002, 24.248], [2.907, 0.0, 24.249], [4.655, 0.319, 22.43], [8.155, 2.842, 22.238], [6.383, 4.16, 20.283], [7.763, 2.905, 16.247], [9.971, 5.542, 18.558], [1.311, 2.963, 19.992], [4.456, 7.994, 20.095], [7.446, 9.112, 18.611], [3.28, 4.065, 15.801], [1.156, 9.347, 23.82], [8.156, 9.346, 23.818], [9.907, -0.003, 24.25], [3.198, 8.929, 15.32], [2.483, 8.95, 19.042], [8.147, 6.054, 19.25], [8.104, 2.948, 19.997], [9.98, 6.817, 20.669], [8.157, 0.317, 22.431], [6.374, 0.333, 18.665], [6.323, 5.562, 18.632], [9.905, 8.055, 24.188], [2.857, 5.05, 17.88], [6.303, 7.145, 20.428], [8.158, 4.1, 23.818], [6.512, 1.568, 20.424], [9.905, 5.249, 24.247], [4.775, 9.889, 19.684], [1.157, 4.099, 23.824], [2.872, 1.583, 20.562], [6.405, 2.81, 24.19], [1.811, 3.384, 18.122], [1.157, 0.316, 22.43], [1.158, 5.564, 22.431], [2.905, 2.809, 24.195], [9.908, 6.683, 22.718], [4.647, 8.094, 22.236], [7.824, 1.392, 13.543], [4.655, 5.568, 22.43], [9.794, 7.645, 18.268], [2.832, 7.046, 20.715], [6.093, 2.826, 15.013], [1.463, 6.994, 11.729], [4.497, 2.437, 16.543], [0.818, 8.254, 12.795], [1.379, 6.145, 18.831], [4.946, 6.343, 14.673], [8.559, 1.08, 18.817], [2.933, 0.683, 16.843], [3.511, 5.331, 14.398], [4.453, 6.658, 18.528], [6.728, 6.766, 17.052], [1.259, 7.873, 15.015], [4.713, 7.513, 16.456], [2.994, 4.183, 20.169], [9.726, 6.828, 15.276], [6.432, 4.243, 11.333], [5.125, 2.278, 12.34], [9.273, 0.277, 14.67], [5.033, 9.662, 17.007], [9.949, 9.489, 20.074], [5.276, 8.773, 10.448], [10.328, 9.505, 15.579], [8.438, 8.185, 16.537], [6.03, 1.317, 13.656]]}, "notes_on_the_results": {"known_limit": "Where our DFT code holds a lanthanide's 4f shell in the core, it uses pslibrary's PAW files with an added f projector. That projector was set by agreement with VASP, so a repeat in VASP isn't wholly independent. "}, "run_times": ["melt and quench of 2 cells with the learned potential PET-MAD, 64 runs (168 atoms): 1,987 to 5,715 s each on 4 vCPUs (AMD EPYC, Intel Xeon).", "r²SCAN relaxation in our DFT code, 127 runs (168 atoms): 121 to 622 s each on 16 vCPUs (AMD EPYC, Intel Xeon).", "HSE06 single point in our DFT code, 4 runs (168 atoms): 424 to 1,151 s each on 16 vCPUs (AMD EPYC, Intel Xeon)."]}